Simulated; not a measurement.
{"material": "amorphous SiO₂/largely crystalline HfO₂ with an oxide layer of 75% Sn and 25% Mo", "family": "dipole layers between amorphous silica and largely crystalline hafnia", "design": {"dopant": "Sn", "codopant": "Mo", "share": 25}, "added_cations_1e14_per_cm2": {"Mo": 1.81, "Sn": 5.44}, "method": "Learned potentials made this structure. NEP89 quenched the two films, and PET-MAD relaxed them, and then, with every mass set to 25 u, melted the middle of the stack at 5000 K, held it at 3200 K for 4.5 ps, cooled it to 1400 K in 9 ps and then to 100 K, and relaxed it. r²SCAN at 500 eV (PAW, Γ point, dipole correction) then relaxed it for up to 12 steps, towards 0.12 eV/Å. Atoms tagged 0 stayed where the potentials put them, and those tagged 2 moved as one body. The undoped stacks' and crystalline oxides' values were calculated beforehand in the DFT code, with the same PAW files. A threshold shift is the vacuum step of a blank, which is the same stack with a layer of HfO₂, less this stack's.", "check_against_measurements": "This method missed its check: for six elements, differences between mean shifts were 0.32 V off, where 0.25 was allowed and predicting no change gives 0.44. That supports a large change's direction, and not its size. The other quantities are unchecked. No measured shift was compared for Mo. No measured shift was compared for Sn.", "limits": "There is no silicon channel, gate metal or fixed charge, and the layer was put at the interface by hand. The potentials have no explicit long-range electrostatics. PET-MAD's energies favour large dipoles more than r²SCAN's do, so it probably exaggerates differences between layers. The slab's free faces can set its gap. The melt's height is fixed by an assumed volume for each oxide, which the added thickness mostly repeats.", "note": "This is one small glass. Its step scatters from glass to glass by 0.6 to 1.2 V, depending on the layer, so only the mean of many is a prediction. A state's shares are as the DFT code divides it among the atoms, and another division would give other shares.", "zero_of_the_shifts": "The blank only adds HfO₂ to HfO₂, which should shift nothing, yet its vacuum step lies 0.26 ± 0.05 V from that of the stack with no layer, for an unknown cause. So the zero of these shifts is unsure by about that much, and those from the blank were mostly more negative than the measured ones. This layer's mean shift is negative from the blank and positive from the stack with no layer, so the calculation doesn't show which way it moves a threshold.", "threshold_shift_of_all_cells_V": {"mean": -0.128, "standard_error": 0.074, "cells": 120, "mean_from_the_stack_with_no_layer": 0.146}, "r2SCAN": {"vacuum_step_hafnia_less_silica_eV": -1.072, "slab_gap_eV": 2.339, "highest_filled_state_shares": {"Si": 0.0, "O": 0.95, "Hf": 0.05, "Sn": 0.01, "Mo": 0.0}, "lowest_empty_state_shares": {"Si": 0.0, "O": 0.39, "Hf": 0.05, "Sn": 0.0, "Mo": 0.56}, "threshold_shift_V": -1.233, "largest_force_left_eV_per_angstrom": 0.119, "dopants": {"Mo": {"effective_coordination_number": 3.97, "oxygen_bond_angstrom": 1.791, "share_of_its_oxygens_on_Si": 0.0, "share_of_its_oxygens_on_Hf": 0.75}, "Sn": {"effective_coordination_number": 4.83, "oxygen_bond_angstrom": 2.016, "share_of_its_oxygens_on_Si": 0.35, "share_of_its_oxygens_on_Hf": 0.62}}, "Si_O_Si_bridges": 41, "oxygens_on_one_Si": 14, "O_O_bonds": 0}, "structure_from_the_learned_potentials": {"cell_angstrom": [10.5, 10.5, 30.0], "elements": "Si O Si Si Si O O Si O O Si O O O O O Si O Si O O O O Si O Si Si O O O O Si O O O Si Si Si O O O Si Si Si Si O Si O O O O O O Si O O Si O O O O O O O O O Si O O Si O O Hf Hf O O O O Hf O Hf O O O O O O O Hf O O O O Hf Hf O O O Hf Hf O O Hf Hf O O O Hf O O O O O O O Hf Hf O Hf O O O O O O O O Hf O Hf O Hf Hf O O Hf O Hf O Hf O Hf Hf O O O O O O O Sn Sn O O Sn Mo Sn O O O Sn O O O O Mo O O Sn O", "tags": "00010100000110000111010101100011010000111011011010101100001101001110101121222121112211121121222212212221221122112221221111221112121121122122111111111111111111111111111111", "positions_angstrom": [[4.517, 4.554, 6.436], [3.075, 4.313, 7.129], [4.161, 9.939, 6.453], [6.923, 7.546, 12.102], [8.043, 7.101, 6.518], [4.234, 1.144, 10.493], [4.951, 3.144, 5.779], [3.866, 0.668, 8.934], [1.1, 3.578, 8.796], [8.564, 9.489, 8.884], [5.426, 1.963, 6.796], [7.686, 10.358, 11.191], [7.994, 2.441, 12.268], [9.339, 2.092, 8.524], [1.422, 2.11, 6.688], [8.844, 5.83, 5.922], [1.598, 0.598, 7.269], [3.305, 3.086, 12.265], [4.59, 2.346, 11.55], [5.48, 8.207, 11.759], [9.036, 8.365, 6.58], [5.521, 3.602, 11.066], [6.899, 2.22, 7.362], [6.613, 8.663, 14.875], [2.257, 0.732, 8.748], [5.502, 5.23, 11.258], [8.631, 9.271, 10.464], [7.51, 6.721, 8.016], [4.508, 1.939, 8.15], [8.569, 0.456, 6.627], [1.607, 5.065, 13.041], [0.858, 8.903, 11.679], [5.689, 4.797, 7.543], [10.369, 6.57, 18.335], [2.621, 10.382, 6.234], [6.006, 6.187, 8.315], [9.541, 4.578, 6.638], [8.461, 1.982, 7.143], [4.006, 5.601, 11.872], [5.668, 5.977, 9.85], [10.224, 9.471, 10.707], [9.264, 9.726, 7.417], [3.18, 4.601, 12.906], [1.06, 6.645, 13.26], [1.624, 3.633, 7.243], [0.064, 1.666, 12.516], [0.112, 0.549, 13.729], [5.227, 0.574, 5.981], [6.644, 5.915, 12.203], [0.638, 4.596, 6.378], [9.655, 3.954, 13.462], [5.017, 7.252, 7.594], [3.906, 4.704, 14.33], [4.724, 0.738, 14.092], [9.304, 4.631, 8.271], [4.519, 5.859, 5.445], [5.155, 7.275, 5.968], [0.322, 10.137, 7.462], [8.061, 7.828, 10.971], [3.763, 10.112, 13.515], [6.736, 7.377, 5.584], [2.412, 8.966, 11.218], [4.384, 8.617, 5.546], [4.37, 9.854, 8.092], [7.798, 8.444, 15.994], [9.839, 3.536, 10.754], [9.545, 2.918, 12.244], [8.979, 3.137, 6.121], [5.797, 5.252, 18.954], [10.008, 3.449, 9.156], [6.466, 1.977, 16.443], [5.692, 9.502, 16.617], [3.817, 2.769, 23.035], [5.43, 6.793, 20.29], [9.06, 1.358, 22.55], [3.819, 1.397, 24.509], [2.07, 3.887, 22.733], [3.583, 4.997, 17.318], [0.318, 2.772, 23.03], [7.458, 2.663, 20.958], [5.161, 1.132, 20.5], [1.992, 4.15, 19.215], [5.566, 1.358, 22.549], [3.815, 6.657, 24.48], [3.443, 0.192, 20.399], [2.246, 6.881, 19.438], [2.926, 9.171, 18.511], [2.072, 9.144, 22.721], [9.683, 7.21, 16.469], [3.932, 8.033, 20.982], [7.318, 4.218, 24.554], [6.381, 0.156, 19.123], [3.814, 4.215, 24.555], [0.321, 8.027, 23.001], [5.566, 5.365, 24.119], [9.066, 3.884, 22.738], [0.909, 10.374, 19.849], [3.823, 9.453, 24.539], [9.07, 0.102, 24.127], [2.17, 8.834, 20.345], [5.565, 3.885, 22.743], [0.32, 4.217, 24.548], [7.32, 8.024, 23.005], [3.711, 8.42, 12.593], [0.317, 6.657, 24.473], [5.563, 6.612, 22.527], [3.781, 2.652, 20.769], [10.245, 10.223, 18.14], [5.575, 9.142, 22.724], [2.07, 6.617, 22.523], [8.284, 5.2, 19.711], [1.028, 6.155, 16.123], [7.315, 1.399, 24.511], [0.322, 9.455, 24.539], [0.319, 1.398, 24.5], [2.28, 1.802, 16.275], [3.822, 8.024, 23.003], [7.315, 6.657, 24.482], [7.519, 5.065, 17.722], [0.132, 8.924, 16.783], [4.036, 1.733, 15.108], [8.976, 8.956, 19.152], [9.062, 6.613, 22.524], [7.324, 9.454, 24.544], [3.091, 10.167, 16.228], [3.964, 5.244, 20.653], [7.256, 7.592, 20.759], [2.069, 5.365, 24.112], [3.388, 7.394, 16.511], [7.315, 2.771, 23.036], [0.328, 2.576, 20.791], [7.16, 8.887, 18.078], [9.067, 5.365, 24.114], [0.894, 1.384, 17.874], [7.979, 6.996, 17.962], [5.572, 0.103, 24.128], [2.073, 1.361, 22.548], [9.236, 7.019, 20.079], [9.07, 9.142, 22.722], [2.073, 0.103, 24.125], [5.293, 7.674, 14.73], [1.945, 1.666, 19.716], [4.2, 3.939, 19.012], [9.04, 5.14, 16.297], [5.415, 1.554, 12.784], [8.274, 3.049, 18.25], [0.992, 0.999, 14.977], [10.499, 5.27, 20.827], [6.247, 5.192, 16.247], [2.448, 7.356, 13.71], [0.035, 4.607, 15.05], [1.731, 5.726, 17.864], [8.347, 0.344, 17.564], [5.39, 8.039, 18.63], [4.555, 5.916, 15.705], [3.962, 8.97, 17.114], [7.56, 0.676, 12.941], [5.698, 2.493, 18.996], [10.259, 6.57, 14.248], [0.714, 9.674, 13.101], [9.14, 3.628, 20.496], [7.441, 8.266, 13.481], [1.385, 3.527, 15.959], [9.047, 0.311, 14.171], [0.395, 7.97, 20.94], [7.103, 1.683, 17.967], [3.251, 2.172, 18.153], [6.222, 10.346, 14.336], [1.963, 5.406, 20.849], [0.546, 7.31, 11.885]]}, "structure_after_r2SCAN": {"cell_angstrom": [10.5, 10.5, 30.0], "elements": "Si O Si Si Si O O Si O O Si O O O O O Si O Si O O O O Si O Si Si O O O O Si O O O Si Si Si O O O Si Si Si Si O Si O O O O O O Si O O Si O O O O O O O O O Si O O Si O O Hf Hf O O O O Hf O Hf O O O O O O O Hf O O O O Hf Hf O O O Hf Hf O O Hf Hf O O O Hf O O O O O O O Hf Hf O Hf O O O O O O O O Hf O Hf O Hf Hf O O Hf O Hf O Hf O Hf Hf O O O O O O O Sn Sn O O Sn Mo Sn O O O Sn O O O O Mo O O Sn O", "tags": "00010100000110000111010101100011010000111011011010101100001101001110101121222121112211121121222212212221221122112221221111221112121121122122111111111111111111111111111111", "positions_angstrom": [[4.517, 4.554, 6.436], [3.075, 4.313, 7.129], [4.161, 9.939, 6.453], [7.114, 7.19, 12.001], [8.043, 7.101, 6.518], [4.325, 0.974, 10.488], [4.951, 3.144, 5.779], [3.866, 0.668, 8.934], [1.1, 3.578, 8.796], [8.564, 9.489, 8.884], [5.426, 1.963, 6.796], [7.956, 10.022, 11.322], [8.195, 2.274, 12.269], [9.339, 2.092, 8.524], [1.422, 2.11, 6.688], [8.844, 5.83, 5.922], [1.598, 0.598, 7.269], [3.562, 2.82, 12.36], [4.8, 2.106, 11.564], [5.676, 7.893, 11.786], [9.036, 8.365, 6.58], [5.672, 3.356, 10.975], [6.899, 2.22, 7.362], [7.032, 8.323, 14.777], [2.257, 0.732, 8.748], [5.625, 4.98, 11.169], [8.757, 8.988, 10.393], [7.51, 6.721, 8.016], [4.508, 1.939, 8.15], [8.569, 0.456, 6.627], [1.915, 4.799, 13.193], [1.006, 8.51, 11.504], [5.689, 4.797, 7.543], [11.047, 6.053, 18.188], [2.621, 10.382, 6.234], [6.006, 6.187, 8.315], [9.541, 4.578, 6.638], [8.461, 1.982, 7.143], [4.147, 5.342, 11.811], [5.7, 5.862, 9.836], [10.371, 8.966, 10.483], [9.264, 9.726, 7.417], [3.488, 4.353, 12.956], [1.318, 6.403, 13.309], [1.624, 3.633, 7.243], [0.231, 1.4, 12.327], [0.381, 0.28, 13.547], [5.227, 0.574, 5.981], [6.831, 5.57, 12.082], [0.638, 4.596, 6.378], [10.003, 3.656, 13.454], [5.017, 7.252, 7.594], [4.383, 4.496, 14.254], [5.032, 0.359, 13.99], [9.304, 4.631, 8.271], [4.519, 5.859, 5.445], [5.155, 7.275, 5.968], [0.322, 10.137, 7.462], [8.154, 7.527, 10.804], [4.03, 9.872, 13.253], [6.736, 7.377, 5.584], [2.538, 8.62, 10.966], [4.384, 8.617, 5.546], [4.37, 9.854, 8.092], [8.111, 8.184, 15.952], [9.91, 3.478, 10.756], [9.758, 2.714, 12.189], [8.979, 3.137, 6.121], [6.394, 4.521, 18.782], [10.008, 3.449, 9.156], [7.138, 1.524, 16.276], [5.986, 9.418, 16.98], [4.44, 2.146, 22.863], [6.035, 6.118, 20.121], [9.683, 0.735, 22.378], [4.442, 0.773, 24.338], [2.692, 3.264, 22.561], [4.186, 4.297, 17.17], [0.941, 2.149, 22.859], [8.069, 2.131, 20.792], [5.775, 0.456, 20.359], [2.573, 3.61, 19.027], [6.188, 0.735, 22.377], [4.438, 6.033, 24.309], [4.055, -0.466, 20.248], [2.92, 6.304, 19.274], [3.473, 8.664, 18.26], [2.695, 8.52, 22.549], [10.251, 6.7, 16.382], [4.583, 7.409, 20.81], [7.94, 3.594, 24.382], [7.161, -0.45, 19.207], [4.437, 3.591, 24.384], [0.943, 7.403, 22.83], [6.188, 4.742, 23.947], [9.688, 3.26, 22.567], [1.516, 9.753, 19.726], [4.446, 8.829, 24.368], [9.693, -0.521, 23.955], [2.831, 8.221, 20.143], [6.188, 3.261, 22.572], [0.942, 3.594, 24.376], [7.943, 7.4, 22.834], [3.832, 8.182, 12.364], [0.939, 6.033, 24.301], [6.186, 5.988, 22.355], [4.354, 2.004, 20.614], [10.763, 9.645, 18.083], [6.197, 8.518, 22.552], [2.692, 5.993, 22.351], [8.924, 4.652, 19.509], [1.566, 5.615, 15.928], [7.937, 0.775, 24.339], [0.944, 8.831, 24.368], [0.942, 0.774, 24.329], [2.672, 1.253, 16.194], [4.444, 7.401, 22.831], [7.937, 6.034, 24.31], [8.098, 4.524, 17.559], [0.649, 8.43, 16.656], [4.448, 1.312, 15.088], [9.531, 8.357, 19.051], [9.684, 5.99, 22.352], [7.947, 8.83, 24.373], [3.448, 9.555, 15.856], [4.558, 4.605, 20.502], [7.853, 6.966, 20.587], [2.692, 4.742, 23.94], [3.806, 6.729, 16.585], [7.937, 2.147, 22.865], [0.922, 1.976, 20.626], [7.651, 8.34, 18.052], [9.69, 4.741, 23.942], [1.363, 0.824, 17.772], [8.594, 6.456, 17.733], [6.195, -0.521, 23.956], [2.696, 0.737, 22.376], [9.865, 6.446, 19.934], [9.692, 8.518, 22.55], [2.696, -0.521, 23.954], [5.611, 7.566, 15.102], [2.525, 1.038, 19.62], [4.755, 3.273, 18.88], [9.65, 4.524, 16.251], [5.709, 1.266, 12.717], [8.835, 2.483, 18.15], [1.36, 0.696, 14.728], [11.101, 4.671, 20.669], [6.903, 4.86, 16.005], [2.702, 7.184, 13.627], [0.596, 4.084, 14.977], [2.407, 5.235, 17.654], [8.924, -0.195, 17.444], [6.021, 7.273, 18.438], [5.115, 5.455, 15.782], [4.437, 8.51, 16.807], [7.827, 0.516, 12.958], [6.207, 1.77, 18.802], [10.55, 6.342, 14.301], [0.888, 9.399, 12.851], [9.749, 3.066, 20.33], [7.697, 7.745, 13.418], [1.942, 3.042, 15.914], [9.344, 0.06, 14.098], [1.044, 7.347, 20.768], [7.696, 1.127, 17.815], [3.741, 1.536, 18.016], [6.516, 9.964, 14.254], [2.559, 4.826, 20.659], [0.776, 6.933, 11.878]]}, "run_times": ["melt and quench of 2 cells with the learned potential PET-MAD, 64 runs (170 atoms): 3,435 to 5,877 s each on 4 vCPUs (AMD EPYC, Intel Xeon).", "r²SCAN relaxation, 128 runs (170 atoms): 149 to 1,060 s each on 16 vCPUs (AMD EPYC, Intel Xeon).", "HSE06 single point, 3 runs (170 atoms): 478 to 799 s each on 16 vCPUs (AMD EPYC, Intel Xeon)."]}